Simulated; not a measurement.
{"formula": "Rb2AgLuF6", "space_group": "I4/m", "property": "refractive index and optical absorption", "method": {"name": "r²SCAN by independent particles, moved to HSE06's gap, without excitons, local fields, phonons or spin–orbit coupling", "program": "dft", "known_error": "In our tests on 54 crystals with direct gaps over 1.2 eV, it missed the refractive index measured below the gap by 3% on average, while Abbe numbers were about a quarter too high, and absorption near the edge was often only half the measured."}, "notes": ["r²SCAN puts lutetium's filled 4f level too high, so it may form the valence top here or mix into it, where a real crystal's doesn't.", "The onsets rest on HSE06's gap, which is too narrow in such halides, and leave out excitons, which lower a real edge and so take back part of that error. In our tests on five, that gap lay from 1.5 eV under the measured edge of absorption to 0.3 above it.", "The remaining notes are on the crystal's structure and ground state.", "r²SCAN puts Cu's and Ag's filled d levels too high, so such a compound's gap is typically 1 to 2 eV too narrow, and can close."], "caution": "Some of these results are doubtful; see the notes after them.", "structure": {"cell": {"a": 6.278, "c": 9.173}, "sites": [["Rb", "4d", 0, 0.5, 0.25], ["Ag", "2a", 0, 0, 0], ["Lu", "2b", 0, 0, 0.5], ["F", "4e", 0, 0, 0.2682], ["F", "8h", 0.2121, 0.3226, 0]], "relaxed_in": "r²SCAN", "starting_structure": "a calculated one, made by putting other elements into a structure from the Materials Project or the Crystallography Open Database and relaxing it with the learned potential PET-OMat"}, "values": {"refractive_index_at_long_wavelengths": 1.5, "electronic_permittivity": 2.24, "refractive_index_at_589_nm": 1.51, "birefringence_at_long_wavelengths": 0.003, "birefringence_at_589_nm": 0.003, "abbe_number": 80, "onset_of_direct_absorption_at_1_per_μm_eV": 6.02, "onset_above_band_gap_eV": 1.09, "onset_of_direct_absorption_at_10_per_μm_eV": 7.96, "direct_absorption_at_589_nm_per_μm": 0, "efficiency_of_an_ideal_solar_cell_0.5_μm_thick_by_direct_absorption_percent": 0.0}, "ground_state": {"method": "r²SCAN", "program": "dft", "energy_above_hull_meV_per_atom": 24, "magnetic_order": "none"}, "notes_on_the_results": {"notes": ["Every transition is moved up by 1.49 eV, which makes the least direct gap 5.19 eV, as in HSE06. The band gap in HSE06 is 4.93 eV, and without phonons nothing is absorbed between the two.", "The transition across r²SCAN's least direct gap, at Γ, is forbidden or nearly so: its Kane energy 2|p|²/m is under 0.01 eV. No transition at that point up to 3.0 eV higher has a mean Kane energy of 1 eV.", "Direct absorption that is under 1 per μm, but can still matter in a thick piece, begins at the least direct gap of 5.19 eV.", "Some polarisation reaches 1 per μm at 5.88 eV, and at 6.07 eV all of them do, a spread of 0.19 eV. By axis, it is first reached at 6.07 eV across c and 5.88 eV along c.", "Up to 12 eV, the mean ε₂, smoothed by 0.1 eV, has peaks of 0.66 at 8.1 eV, 1.6 at 9.5 eV and 2.0 at 10.6 eV.", "Spin–orbit coupling, which is left out, narrows the band gap by 0.07 eV, and may move the onsets by as much."]}, "run_times": {"this_property": ["HSE06 single point with band energies (10 atoms, 3×3×3 k-mesh, bands at 4 k-points): 7 s on 16 vCPUs (AMD EPYC).", "r²SCAN single point with independent-particle optics (10 atoms, 5×5×5 k-mesh, 94 bands, k·p interpolation between the k-points): 56 s on 4 vCPUs (Intel Xeon).", "r²SCAN single point with independent-particle optics (10 atoms, 5×5×5 k-mesh, 1 k-point for the optics, 25 empty bands): 23 s on 4 vCPUs (Intel Xeon).", "Together these used 7.1 vCPU-minutes."]}}